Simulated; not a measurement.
{"formula": "TbPO4", "space_group": "I4_1/amd", "property": "the electronic and static permittivities, Born charges and optical vibrations at Γ", "method": {"name": "the dielectric response, starting from the crystal as relaxed in HSE06+D3", "program": "our DFT code", "run_in": "HSE06+D3", "as_run": ["Our DFT code calculated the response to a field and the vibrations at Γ by perturbation theory in HSE06+D3, for the relaxed crystal."], "by_quantity": ["birefringence: HSE06+D3, of the electrons alone, at long wavelengths; in size", "refractive index: HSE06+D3, of the electrons alone, at long wavelengths"], "in_general": "Perturbation theory gives the electronic permittivity and, except in most magnets, the Born charges. Where it can't take the ground state's functional, another stands in. Harmonic vibrations give the ions' part. Against measurements, r²SCAN's electronic permittivity was typically 5% off (HSE06's 2%), at worst 31% high or 66% low, and the top frequency 3%. Across 120 crystals, r²SCAN's static permittivity was typically 4% off below 20, and 21% above. Our DFT code gives the electrons' response and force constants. A repeat uses VASP. Our own scripts take slopes where runs give only forces or Berry phases, impose symmetry and sum rules, find the modes, and apply Gonze and Lee's formulas.", "caveats": ["Our PAW files hold the 4f electrons of Tb in the core, as those of a trivalent ion, so its 4f moments and levels are left out unless a method treats that shell by name."]}, "notes": ["Our DFT code calculated the response to a field and the vibrations at Γ by perturbation theory in HSE06+D3, for the relaxed crystal."], "values": {"electronic_permittivity": 3.04, "static_permittivity": 8.2, "refractive_index": 1.745, "birefringence": 0.095, "lowest_optical_vibration_at_Γ_in_cm⁻¹": 110, "highest_vibration_at_Γ_without_the_longitudinal_shift_in_cm⁻¹": 1089, "highest_vibration_at_Γ_with_the_longitudinal_shift_in_cm⁻¹": 1217}, "structure": {"origin_choice": 2, "cell": {"a": 6.877, "c": 6.014}, "sites": [["Tb", "4a", 0, 0.75, 0.125], ["P", "4b", 0, 0.25, 0.375], ["O", "16h", 0, 0.0753, 0.2163]], "relaxed_in": "HSE06+D3", "starting_structure": "a measured one from the Crystallography Open Database"}, "notes_on_the_results": {"notes": ["Electronic permittivity ε∞, with the ions held: 2.93 in the plane of a and b and 3.27 along c, with a mean of 3.04. Well below the gap and above the vibrations, the mean gives a refractive index of 1.745, and the birefringence is 0.095, with the higher index for a field along c.", "Born charges in e, as means over directions: Tb +3.95, P +3.75 (principal values +3.41, +3.41 and +4.41), O −1.92 (principal values −2.92, −1.81 and −1.05).", "Static permittivity, with the ions free and the cell held: 7.82 in the plane of a and b and 8.85 along c, with a mean of 8.16. Of the 5.12 that the ions add to the mean, 2.41 comes from the vibration at 204 cm⁻¹ (kinetic energy 50% O, 35% Tb and 16% P), 1.49 from that at 277 cm⁻¹ (54% O, 36% Tb and 10% P) and 0.49 from that at 1020 cm⁻¹ (59% O and 41% P). The polar vibrations' mean frequency, weighted by what each adds and taken over inverse squares, is 252 cm⁻¹.", "Optical vibrations at Γ, without the longitudinal shift, run from 110 to 1089 cm⁻¹, and number 33. The lowest one's kinetic energy is 100% O, and the highest one's 60% O and 40% P. With the field that a long polar wave brings, the highest frequency in any direction is 1217 cm⁻¹, and that vibration's kinetic energy is 53% O and 47% P."]}, "run_times": {"this_calculation": ["Our DFT code, HSE06+D3 DFPT Γ-point phonons with their ground state (12 atoms, 4×4×4 k-mesh): 7.0 min on 16 vCPUs (AMD EPYC).", "Our DFT code, HSE06 single point (12 atoms, 3×3×3 k-mesh): 10 s on 16 vCPUs (AMD EPYC).", "Our DFT code, HSE06 DFPT permittivity and Born charges with their ground state (12 atoms, 3×3×3 k-mesh, 4×4×4 k-mesh for the field's response in a reduced basis, 3×3×3 k-mesh for the exact exchange in that response): 5.8 min on 16 vCPUs (AMD EPYC).", "Together these used 3.4 vCPU-hours."]}}